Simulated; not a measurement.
{"formula": "SrCaMgSbAs", "space_group": "Cmc2_1", "property": "refractive index and optical absorption", "method": {"name": "r²SCAN+rVV10 by independent particles, moved to HSE06's gap, without excitons, local fields, phonons or spin–orbit coupling", "program": "dft", "known_error": "In our tests on 54 crystals with direct gaps over 1.2 eV, it missed the refractive index measured below the gap by 3% on average, while Abbe numbers were about a quarter too high, and absorption near the edge was often only half the measured."}, "notes": ["If p, d or f levels of Sb form a band edge, spin–orbit coupling mixes them, which can brighten a weak or forbidden transition, though not one that parity forbids, and can shrink the spread between polarisations.", "The onsets share the error of HSE06's gap. In our tests on 150 semiconductors to which it gave 1 to 4 eV, HSE06 missed the measured gap by 0.3 eV on average, and was up to about 1 eV too narrow in ionic ones.", "Coordinates of k are in the reciprocal axes of the conventional cell.", "The remaining notes are on the crystal's structure and ground state.", "The gap in r²SCAN+rVV10 is typically 20 to 30% too narrow, by our tests.", "With spin–orbit coupling a gap in r²SCAN+rVV10 is usually too narrow, so it needn't be nearer the real one than the gap without."], "caution": "Some of these results are doubtful; see the notes after them.", "structure": {"cell": {"a": 4.54, "b": 16.906, "c": 7.637}, "sites": [["Sr", "4a", 0, 0.0321, 0], ["Ca", "4a", 0, 0.1943, 0.3226], ["Mg", "4a", 0, 0.4042, 0.1439], ["Sb", "4a", 0, 0.181, 0.7362], ["As", "4a", 0, 0.4396, 0.7926]], "relaxed_in": "r²SCAN+rVV10", "starting_structure": "a calculated one from the Open Quantum Materials Database"}, "values": {"refractive_index_at_long_wavelengths": 2.86, "electronic_permittivity": 8.18, "refractive_index_at_589_nm": 3.41, "refractive_index_at_589_nm_by_polarisation": {"along a": 3.46, "along b": 3.43, "along c": 3.33}, "birefringence_at_long_wavelengths": 0.06, "birefringence_at_589_nm": 0.132, "abbe_number": null, "onset_of_direct_absorption_at_1_per_μm_eV": 2.19, "onset_above_band_gap_eV": 0.58, "onset_of_direct_absorption_at_10_per_μm_eV": 2.63, "direct_absorption_at_589_nm_per_μm": 0.49, "efficiency_of_an_ideal_solar_cell_0.5_μm_thick_by_direct_absorption_percent": 13.2}, "ground_state": {"method": "r²SCAN+rVV10", "program": "dft", "energy_above_hull_meV_per_atom": 74, "magnetic_order": "none"}, "notes_on_the_results": {"notes": ["Every transition is moved up by 0.27 eV, which makes the least direct gap 2.04 eV, as in HSE06. The band gap in HSE06 is 1.61 eV, and without phonons nothing is absorbed between the two.", "The transition across r²SCAN+rVV10's least direct gap, at a point near k = (0, 0.55, 0), is weak: its Kane energy 2|p|²/m is 0.12 eV, as a mean over polarisations (0.10 along a, 0.11 along b and 0.16 along c). That is summed over the 2 transitions within about 0.03 eV of the lowest. The first transition at that point whose mean Kane energy is 1 eV or more lies 0.69 eV higher.", "Some polarisation reaches 1 per μm at 2.14 eV, and at 2.26 eV all of them do, a spread of 0.12 eV. By axis, it is first reached at 2.14 eV along a, 2.26 eV along b and 2.25 eV along c.", "Up to 9 eV, the mean ε₂, smoothed by 0.1 eV, has a peak of 16 at 3.9 eV.", "Light of 589 nm lies above the direct gap, so the index there is the real part of a complex one, which we haven't tested and which can change fast with the wavelength. The mean index rises by 0.7043 from 656 to 486 nm, for an Abbe number of 3.4, which doesn't count, since the crystal absorbs at or near those wavelengths.", "Sunlight (AM1.5G) offers 25.2 mA/cm² above the band gap of 1.61 eV, of which a film 500 nm thick on a mirror, with no reflection at its front, absorbs 11.1 by direct transitions. With only the radiative loss of a perfect absorber with that gap, a film's efficiency would be 13.2%. With so indirect a gap a real film also absorbs with a phonon's help, as silicon does, and could be far more efficient.", "Spin–orbit coupling, which is left out, narrows the least direct gap by 0.13 eV, and may move the onsets by as much."]}, "run_times": {"this_property": ["HSE06 single point with band energies (10 atoms, 48 k-points, bands at 2 k-points): 25 s on 16 vCPUs (Intel Xeon).", "r²SCAN+rVV10 single point with independent-particle optics (10 atoms, 60 k-points, 30-point k-mesh for the optics, 132 bands, k·p interpolation between the k-points): 1.7 min on 4 vCPUs (Intel Xeon).", "r²SCAN+rVV10 single point with independent-particle optics (10 atoms, 60 k-points, 1 k-point for the optics, 40 empty bands): 72 s on 4 vCPUs (Intel Xeon).", "Together these used 18 vCPU-minutes."]}}